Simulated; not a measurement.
{"formula": "Mg3Co4Si4", "space_group": "I-43m", "property": "optical response and colour of a metal", "method": {"name": "r²SCAN", "program": "dft", "known_error": "In our tests on 21 metals, its reflectance near 633 nm missed the measured one by 4 percentage points in the median, but by 19 to 28 in copper, TiN and AuAl₂, and in an earlier test by 38 in VN."}, "notes": ["The spectrum is that of independent particles, without local fields or spin–orbit coupling. The free electrons' damping isn't calculated, but taken as 0.1 eV. The transitions between bands are smeared by 0.1 eV, and their lifetimes, which would smooth peaks and dips, are left out.", "A reflectance is a flat surface's at normal incidence, and the colour is that of its mirror reflection in daylight. They and ε are means over polarisations. The film is free-standing and has that mean ε, and the sunlight is AM1.5G. The sphere is far smaller than the wavelength, and a value for a range is a mean over photon energy. The dip is the lowest clear local minimum from 390 to 750 nm, and its place is only rough.", "The lowest plasmon is taken as the first energy at which ε₁ rises through zero with an ε₂ under 2, or under 5 if that zero is sharp. The strongest peak of energy loss can lie far higher. Over 8 eV ε₁ often grazes zero, so the plasmon can be many eV wide, and another zero could have counted. Its energy hasn't been tested against measurement.", "The remaining notes are on the crystal's structure and ground state.", "r²SCAN puts the magnetic metals Cr, Fe and Co too low in energy beside many of their compounds, so one that has been made can seem unstable, most of all where that element is among its competing phases."], "values": {"unscreened_plasma_energy_of_free_electrons_eV": 3.33, "lowest_plasmon_eV": 17.56, "interband_onset_eV": null, "reflectance_percent": {"450 nm": 44, "550 nm": 45, "633 nm": 36, "650 nm": 35}, "permittivity_at_633_nm": {"ε1": 8.8, "ε2": 9.8}, "dip_in_reflectance": {"wavelength_nm": 660, "reflectance_percent": 35}, "interband_ε2": {"0.5 eV": 33, "0.75 eV": 22, "1 eV": 37, "1.25 eV": 18, "1.5 eV": 12, "2 eV": 11, "3 eV": 15, "5 eV": 11}, "colour_CIELAB": {"L*": 72, "a*": -5, "b*": -1, "C*": 5}, "sunlight_absorbed_by_an_opaque_piece_percent": 52, "daylight_through_a_10_nm_film_percent": 30, "absorption_of_a_small_sphere_in_water_um2_per_um3": {"400 to 700 nm": 13, "700 to 1350 nm": 8.3}, "mean_interband_ε2_from_800_to_2500_nm": 25}, "structure": {"cell": {"a": 6.842}, "sites": [["Mg", "6b", 0, 0.5, 0.5], ["Co", "8c", 0.1312, 0.1312, 0.1312], ["Si", "8c", 0.3112, 0.3112, 0.3112]], "relaxed_in": "r²SCAN", "starting_structure": "a calculated one from the Alexandria database"}, "ground_state": {"method": "r²SCAN", "program": "dft", "energy_above_hull_meV_per_atom": 60, "magnetic_order": "none"}, "notes_on_the_results": {"notes": ["The mean ε₁ first rises through zero at 0.71 eV, but with an ε₂ of 25 that is too damped to count as a plasmon. The lowest zero that is sharp, or has little loss, is the plasmon at 17.56 eV.", "Up to 8 eV, the mean ε₂ of the transitions between bands has local peaks of 41 at 1.0 eV, 16 at 2.3 eV and 16 at 3.8 eV. It is already over 1 at 0.3 eV, the lowest energy that is looked at, so no onset is given. A clear window, in which it stays under 1 just above the plasmon, is looked for only where the plasmon lies under 5 eV.", "Between 0.5 and 5 eV, a small sphere of it in water absorbs with its most prominent peak at 1.59 eV, where its cross-section for each volume is 12 μm² per μm³ and ε is 1.6 + 11i. By 5 eV that cross-section has risen further, to 50. The sphere's plasmon needs ε₁ near −3.5 and a small ε₂."]}, "run_times": {"this_property": ["r²SCAN single point with independent-particle optics (11 atoms, 8×8×8 k-mesh, 128 bands, k·p interpolation between the k-points): 79 s on 4 vCPUs (Intel Xeon)."]}}